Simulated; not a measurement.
{"formula": "LaZn4", "space_group": "Cmcm", "property": "surface energy and work function", "of": {"face": "(1 1 0)", "termination": "Zn, with La at 0.67 Å beneath it as cut"}, "method": {"name": "r²SCAN on a slab", "program": "dft", "known_error": "In our r²SCAN tests, work functions were 0.2 eV too low on average and up to 0.7 (37 faces of 16 crystals), and five elements' mean surface energies within 21% of measurement; compounds' are untested."}, "notes": ["The surface stress is rough: in our test on one face of a metal, it went from 0.8 to 1.9 N/m with the mesh and the thickness.", "The cut breaks 27.7 La–Zn (3.25 to 3.54 Å) and 11.1 Zn–Zn (2.58 Å) bonds per nm², for the two new faces together.", "The slab is bare and stoichiometric. A learned potential (PET-OMat) chose its cut and starting positions, from which r²SCAN relaxed it. A reconstruction may have been missed, and no other thickness was tried."], "structure": {"cell": {"a": 6.283, "b": 10.193, "c": 6.04}, "sites": [["La", "4c", 0, 0.232, 0.25], ["Zn", "4c", 0, 0.649, 0.25], ["Zn", "4c", 0, 0.8927, 0.25], ["Zn", "8e", 0.2846, 0, 0]], "relaxed_in": "r²SCAN", "starting_structure": "a measured one from the Crystallography Open Database", "slab": {"atoms": 30, "thickness_A": 16.0, "surface_cell": {"a": 6.04, "b": 5.99, "gamma": 90.0}}}, "values": {"surface_energy_J_per_m2": 1.05, "work_function_eV": 3.54, "tensile_surface_stress_averaged_over_directions_N_per_m": 0.6, "outer_atoms_move_out_from_slab_middle_A": {"Zn": -0.46}}, "ground_state": {"method": "r²SCAN", "program": "dft", "energy_above_hull_meV_per_atom": 0, "magnetic_order": "none"}, "notes_on_the_results": {"notes": ["Another cut of this face gives 1.06 J/m²."]}, "run_times": {"this_property": ["The learned potential PET-OMat, first guess at the structure, which DFT may not use (10 atoms): 16 s on 4 vCPUs (AMD EPYC).", "The learned potential PET-OMat, screening and relaxations of candidate slabs, 3 runs (at most 112 atoms): from 60 s (1 face) to 5.3 min (13 faces) on 16 vCPUs, summing to 8.1 min.", "r²SCAN relaxation in a fixed cell, 5 runs (cell with vacuum): from 33 s (30 atoms, 42 k-points, 4 steps) to 1.8 min (60 atoms, 24 k-points, 5 steps) on 16 vCPUs (AMD EPYC), summing to 5.6 min.", "r²SCAN single point, 9 runs: from 16 s (10 atoms, 1,100 k-points) to 1.8 min (60 atoms, 54 k-points, cell with vacuum) on 16 vCPUs (AMD EPYC), summing to 8.3 min.", "Together these used 5.9 vCPU-hours.", "These runs were for 5 cuts of its faces together."]}}